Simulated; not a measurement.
{"formula": "In2GeTe", "space_group": "I-42d", "property": "Bader charges", "method": {"name": "r²SCAN+rVV10, with Bader's analysis of the density", "program": "our DFT code", "known_error": "In our tests on over 100 crystals, our DFT code's and VASP's mean charges of an element differed by 0.01 e in the median, and by about 0.3 e at most, in perchlorates, where our DFT code's match a calculation with all the electrons."}, "notes": ["A Bader charge is not an oxidation state: in a salt it's usually smaller, and in an alloy it also counts how the atoms share the space.", "Our own script averages the atoms' charges, and gives any maximum of the density on a bond between two like atoms of a non-metal or metalloid to those atoms.", "The values leave out spin–orbit coupling.", "The remaining notes are on the crystal's structure and ground state.", "The ground state's two gaps alone don't show whether spin–orbit coupling has inverted the bands.", "With spin–orbit coupling a gap in r²SCAN+rVV10 is usually too narrow, unless the bands are inverted, so it needn't be nearer the real one than the gap without."], "caution": "The crystal's structure or ground state is in some doubt; see the notes after the results.", "structure": {"cell": {"a": 6.358, "c": 12.748}, "sites": [["In", "8d", 0.206, 0.25, 0.125], ["Ge", "4a", 0, 0, 0], ["Te", "4b", 0, 0, 0.5]], "relaxed_in": "r²SCAN+rVV10", "starting_structure": "a calculated one from the Alexandria database"}, "values": {"mean_charges_e": {"In": 0.6, "Ge": -0.52, "Te": -0.68}, "mean_basin_volumes_Å3": {"In": 26.8, "Ge": 30.6, "Te": 44.5}}, "ground_state": {"method": "r²SCAN+rVV10", "program": "our DFT code", "energy_above_hull_meV_per_atom": 6, "magnetic_order": "none"}, "notes_on_the_results": {"notes": ["The remaining notes are on the crystal's structure and ground state.", "In r²SCAN+rVV10, a gap as narrow as this crystal's is often half the real one, or less."]}, "run_times": {"this_property": ["Our DFT code, r²SCAN+rVV10 single point with Bader charges (8 atoms, 147 k-points): 25 s on 4 vCPUs (Intel Xeon)."]}}